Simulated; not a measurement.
{"formula": "BiMn7O12", "space_group": "C2/m", "property": "relaxed structure and formation energy", "method": {"name": "r²SCAN+U (U = 1.7 eV on Mn)", "program": "dft", "known_error": "On oxides and halides with a U in our tests, it missed measured formation enthalpies by 0.03 eV per atom and volumes by 1% on average. Its competing phases and elements may have used any of our builds. Put on one zero, their energies agreed within 0.13 meV per atom in nine of ten, but about one magnetic run in fifty ended in another state."}, "notes": ["A learned potential took the relaxation's first steps, and DFT finished it. No distortion of lower symmetry was looked for, except any that an order of spins or orbitals brings, so the crystal may be unstable against one.", "The values with spin–orbit coupling rest on a further run, with no atom moved and the spins started along c. All the others leave it out. In our tests on four compounds of Pb, formation energies lay 0.12 eV per atom below measured enthalpies on average without the coupling, and 0.03 below with it.", "The hull is built from a list of measured and predicted phases of these elements, in the same method. Most of those were relaxed by a learned potential and then loosely by DFT, which in a few left the potential's cell as it was.", "The energies of the metals with a U, and of O₂, F₂ and Cl₂, each have a shift that is fitted to measured formation enthalpies.", "The states at the Fermi level are averaged over about 0.1 eV.", "A label such as Mn1 counts that element's sites, in the structure's order.", "The formation energy is relative to rhombohedral Bi, Mn's fitted energy and O₂'s fitted energy.", "r²SCAN+U can choose the wrong magnetic order, or give one to a crystal that really has none."], "caution": "Some of these results are doubtful; see the notes after them.", "structure": {"cell": {"a": 10.543, "b": 7.459, "c": 7.512, "beta": 134.97}, "sites": [["Bi", "2a", 0, 0, 0], ["Mn", "2b", 0, 0.5, 0], ["Mn", "2c", 0, 0, 0.5], ["Mn", "2d", 0, 0.5, 0.5], ["Mn", "4e", 0.25, 0.25, 0], ["Mn", "4f", 0.25, 0.25, 0.5], ["O", "4i", 0.306, 0, 0.135], ["O", "4i", 0.3114, 0, 0.49], ["O", "8j", 0.0035, 0.1755, 0.313], ["O", "8j", 0.1751, 0.3095, 0.1664]], "relaxed_in": "r²SCAN+U (U = 1.7 eV on Mn)", "before_relaxation": {"source": "a calculated one from the Materials Project", "space_group": "C2/m", "cell": {"a": 10.7, "b": 7.558, "c": 7.589, "beta": 134.79}, "sites": [["Bi", "2a", 0, 0, 0], ["Mn", "2b", 0, 0.5, 0], ["Mn", "2c", 0, 0, 0.5], ["Mn", "2d", 0, 0.5, 0.5], ["Mn", "4e", 0.25, 0.25, 0], ["Mn", "4f", 0.25, 0.25, 0.5], ["O", "4i", 0.3026, 0, 0.1335], ["O", "4i", 0.3145, 0, 0.4958], ["O", "8j", 0.0053, 0.1754, 0.3143], ["O", "8j", 0.1744, 0.308, 0.1664]]}}, "values": {"formation_energy_eV_per_atom": -1.917, "energy_above_hull_meV_per_atom": 34, "band_gap_eV": 0.0, "states_at_fermi_level_per_eV_per_atom": 0.13, "unenhanced_sommerfeld_coefficient_mJ_per_K2_per_mol_of_atoms": 0.32, "density_g_per_cm3": 6.24, "volume_Å3_per_atom": 10.45, "magnetic_order": "ferromagnetic", "kind_of_order_is_decided_in_this_method": false, "net_moment_μB_per_formula_unit": 28.0, "formation_energy_with_spin_orbit_eV_per_atom": -1.891, "band_gap_with_spin_orbit_eV": 0.0, "states_at_fermi_level_with_spin_orbit_per_eV_per_atom": 0.13, "dimensions_of_bonding": 3, "is_polar": false, "nearest_neighbours_Å": {"Mn–O": 1.93, "Bi–O": 2.61}, "neighbours": {"Bi": "12 O at 2.61 to 2.69 Å [BiO₁₂ icosahedron]", "Mn1, Mn2 and Mn3": "8 O (4 at 1.93 to 1.94 and 4 at 2.80 to 2.85 Å) [MnO₄ square, angles 85 to 95°; 4 more O at 3.34 to 3.38 Å]", "Mn4 and Mn5": "6 O at 1.94 to 2.07 Å [MnO₆ octahedron]", "O1": "3 Mn (1 at 1.94 and 2 at 2.00 Å) and 1 Bi at 2.61 Å", "O2, O3 and O4": "4 Mn (3 at 1.93 to 2.07 and 1 at 2.80 to 2.81 Å) and 1 Bi at 2.65 to 2.69 Å"}, "shortest_distances_of_other_pairs_Å": {"Bi–Mn": 3.23, "Mn–Mn": 3.23}, "lowest_mixture_of_other_formulas": [{"formula": "BiMn2O5", "space_group": "Pbam", "share_of_atoms": 0.4, "formation_energy_eV_per_atom": -1.814, "structure_is_from": "the Materials Project"}, {"formula": "Mn3O4", "space_group": "I4_1/amd", "share_of_atoms": 0.35, "formation_energy_eV_per_atom": -2.061}, {"formula": "Mn2O3", "space_group": "Pbca", "share_of_atoms": 0.25, "formation_energy_eV_per_atom": -2.018, "structure_is_from": "the Materials Project"}], "energy_above_that_mixture_meV_per_atom": 34}, "notes_on_the_results": {"notes": ["Through its 12 O, Bi shares faces with 8 Mn, edges with 6 Mn, and corners with 12 Mn. Through their 8 O, Mn1 to Mn3 each share edges with 2 Bi and 12 Mn, and corners with 4 Bi. Through their 6 O, Mn4 and Mn5 each share faces with 2 Bi, edges with 6 Mn, and corners with 6 Mn (Mn–O–Mn 137 to 139°).", "Another structure of this formula, one from the Materials Project in space group Cm, lies 2 meV per atom below the crystal, which counts as a tie, and has nearly the same volume.", "Occupations of the d shells' natural orbitals, out of 1 for each spin, with U = 1.7 eV on Mn: Mn1, majority 0.99 × 3, 0.97, 0.56 and minority 0.25, 0.09, 0.08, 0.05 × 2; Mn2, majority 0.99 × 3, 0.97, 0.57 and minority 0.24, 0.09, 0.08, 0.05 × 2; Mn3, majority 0.99 × 3, 0.97, 0.57 and minority 0.24, 0.09, 0.08, 0.05 × 2; Mn4, majority 1.00, 0.99 × 2, 0.81, 0.64 and minority 0.21, 0.18, 0.08, 0.07, 0.06. Other sites are left out.", "The electrons with a U may settle in several states, and this is the lowest that a search found in this cell.", "The crystal comes out as a metal with its U, which suits insulators: a U favours moments, and an order of charges or orbitals that would open a gap can be missed."]}, "run_times": {"relaxation_and_ground_state": ["r²SCAN+U single point, 4 runs (20 atoms, spin-polarised): from 12 s (3×3×3 k-mesh, light settings) to 24 s (45 k-points) on 4 vCPUs (AMD EPYC), summing to 65 s.", "r²SCAN+U single point, 44 runs (spin-polarised): from 10 s (20 atoms, 5×5×5 k-mesh, light settings) to 57 s (40 atoms, 90 k-points, light settings) on 16 vCPUs (AMD EPYC), summing to 19 min.", "r²SCAN+U search for the lowest filling of the orbitals, 2 runs (20 atoms, 16 k-points, spin-polarised, light settings): 15 to 23 s each on 4 vCPUs (AMD EPYC).", "r²SCAN+U relaxation, 8 runs (spin-polarised): from 40 s (20 atoms, 192 k-points, 8 steps) to 3.1 min (40 atoms, 48 k-points, 13 steps) on 16 vCPUs (AMD EPYC), summing to 9.1 min.", "r²SCAN+U single point with band energies, 3 runs (20 atoms, 448 k-points, spin-polarised): from 52 s (bands at 45 k-points) to 70 s (bands at 282 k-points) on 16 vCPUs (AMD EPYC), summing to 3.0 min.", "r²SCAN+U single point with density of states (20 atoms, 100 k-points, 800-point k-mesh for the density of states, spin-polarised): 31 s on 16 vCPUs (AMD EPYC).", "r²SCAN+U+SOC single point with density of states (20 atoms, 100 k-points, 800-point k-mesh for the density of states): 6.0 min on 16 vCPUs (AMD EPYC).", "Together these used 10 vCPU-hours."]}}